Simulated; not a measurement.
{"formula": "CrOCl", "space_group": "Pmmn", "property": "a magnetic insulator's quasiparticle gap, and each spin's band edges", "method": {"name": "spin-polarised G₀W₀, starting from the crystal as relaxed in r²SCAN+U+rVV10 (U = 1 eV on Cr)", "program": "VASP 6.6.1", "settings": {"start": "r²SCAN"}, "as_run": ["G₀W₀ from r²SCAN, by VASP, on its structure and magnetic order from r²SCAN+U+rVV10, with the screening's full dependence on frequency and without spin–orbit coupling or phonons. The d orbitals of Cr are filled as in the ground state, but neither r²SCAN nor G₀W₀ has a U.", "The shifts are those of like states in self-consistent r²SCAN+U, at the edges' k-points and others near them in energy. That run has a U of 4 eV, starts from the collinear filling of the d orbitals, and tries no other."], "by_quantity": ["band gap, least direct gap: G₀W₀ from r²SCAN", "band gap: G₀W₀ from r²SCAN with spin–orbit coupling"], "spin_orbit_shift_from": {"band gap": "r²SCAN+U"}, "in_general": "One step of many-body perturbation theory corrects each spin's band edges, in the ground state's magnetic order. Multiplets and phonons are left out, as is spin–orbit coupling unless named. Against 15 magnets' measured, mostly optical gaps, G₀W₀ from r²SCAN missed by 0.35 eV on average. From HSE06 it was near for Mn²⁺, and otherwise 0.8–1.8 eV too wide. In one more, nearly gapless in r²SCAN, both were far too narrow. VASP calculates every self-energy. Our own scripts extrapolate its results in mesh and basis, carry the basis's effect from state to state by a fit, interpolate between k-points, and add spin–orbit shifts from r²SCAN+U, or else PBEsol+U.", "caveats": ["In tests on several magnets, a second GW code with other pseudopotentials gave gaps up to 0.6 eV wider or narrower, which the stated numerical error doesn't cover."]}, "values": {"band_gap_by_G₀W₀_from_r²SCAN_in_eV": 3.09, "least_direct_gap_within_one_spin_by_G₀W₀_from_r²SCAN_in_eV": 3.25, "splitting_of_the_conduction_edge_between_the_spins_by_G₀W₀_from_r²SCAN_in_eV": 0.61, "splitting_of_the_valence_edge_between_the_spins_by_G₀W₀_from_r²SCAN_in_eV": 2.28, "edges_in_opposite_spins_by_G₀W₀_from_r²SCAN": false, "band_gap_of_the_r²SCAN_run_from_which_G₀W₀_starts_in_eV": 1.59, "margin_from_the_conduction_edge_up_to_the_lowest_empty_d_level_by_G₀W₀_from_r²SCAN_in_eV": 0, "band_gap_by_G₀W₀_from_r²SCAN_with_spin–orbit_coupling_in_eV": 3.08, "splitting_of_the_conduction_edge_between_the_spins_by_G₀W₀_from_r²SCAN_with_spin–orbit_coupling_in_eV": 0.64, "margin_from_the_conduction_edge_up_to_the_lowest_empty_d_level_by_G₀W₀_from_r²SCAN_with_spin–orbit_coupling_in_eV": 0}, "structure": {"origin_choice": 2, "cell": {"a": 3.19, "b": 3.858, "c": 7.706}, "sites": [["Cr", "2a", 0.25, 0.25, 0.1091], ["O", "2b", 0.25, 0.75, 0.0538], ["Cl", "2b", 0.25, 0.75, 0.6713]], "relaxed_in": "r²SCAN+U+rVV10 (U = 1 eV on Cr)", "starting_structure": "a calculated one from the Materials Project"}, "notes_on_the_results": {"notes": ["G₀W₀ from r²SCAN, by VASP, on its structure and magnetic order from r²SCAN+U+rVV10, with the screening's full dependence on frequency and without spin–orbit coupling or phonons. The d orbitals of Cr are filled as in the ground state, but neither r²SCAN nor G₀W₀ has a U.", "Band gap by G₀W₀: 3.09 eV, indirect, from the zone-boundary point k = (0, 0, 0.5) to a point near k = (0.3, 0, 0.5). Both edges belong to the majority spin. The least direct gap within one spin is 3.25 eV, at the zone-boundary point k = (0, 0, 0.5). Here k is in the reciprocal axes of the conventional cell.", "The valence top of the majority spin lies 2.28 eV above the other spin's, and the conduction bottom of the majority spin lies 0.61 eV below the other spin's. In r²SCAN+U+rVV10 the two bottoms lie 0.96 eV apart, and in r²SCAN they lie 0.68 eV apart.", "By their charge within the atoms' spheres, at the nearest k-points that were calculated, the states at the top are 56% Cr d, 19% Cl p and 12% O p, and those at the bottom 81% Cr d. Those at the other spin's bottom are 74% Cr d. In these runs r²SCAN's own gap is 1.59 eV. The electrons' permittivity ε∞, in the RPA on r²SCAN's orbitals, is 4.4 on the finest mesh. The quasiparticles' weights Z are 0.72 at the top and 0.70 at the bottom.", "Convergence: meshes of 8 and 32 k-points, with the screening and the empty bands cut off at 100 eV, put the two edge states 3.33 eV apart. Extrapolating the mesh changes that by 0.00 eV, and extrapolating the basis by −0.24 eV. These steps are numerical, and only their sum is G₀W₀'s gap. The basis's effect was found on a coarse mesh, with cutoffs of up to 400 eV, and carried to these states by a fit on their orbitals. The gap's numerical error is about ±0.09 eV, mostly from the basis. The error of the conduction bottoms' distance is about ±0.10 eV.", "With spin–orbit coupling and the spins along c, the gap is 3.08 eV and the two spins' conduction bottoms lie 0.64 eV apart. The shifts are those of like states in self-consistent r²SCAN+U, at the edges' k-points and others near them in energy. That run has a U of 4 eV, starts from the collinear filling of the d orbitals, and tries no other."], "on_the_method": {"caveats": ["The gap's numerical error is about ±0.09 eV, mostly from the basis.", "The error of the conduction bottoms' distance is about ±0.10 eV."], "uncertainty_of_the_calculation": {"band gap": "0.09 eV"}}}, "run_times": {"this_calculation": ["VASP, G₀W₀@r²SCAN quasiparticle energies with ground states in r²SCAN+U and r²SCAN, 5 runs (6 atoms, spin-polarised): from 68 s (4 k-points, 240 bands, 100 eV screening cutoff) to 13 min (4 k-points, 1,744 bands, 400 eV screening cutoff) on 16 vCPUs (AMD EPYC), summing to 26 min.", "VASP, r²SCAN+U band energies with and without spin–orbit coupling, including ground states in r²SCAN+U and r²SCAN (6 atoms, 4 k-points, spin-polarised): 3.8 min on 16 vCPUs (AMD EPYC).", "Together these used 8.0 vCPU-hours."]}}